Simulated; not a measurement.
{"series": "Hf on Ga in β-Ga₂O₃", "what_changes": "the dopant's concentration, and with it the shape of its ordered array", "about": "These values are gathered from the members' own records, and the series may have further members that aren't given here. A pair of members is compared in the methods that have both. The methods disagree on it if two put it in opposite orders, each by more than any stated margin, and it's otherwise too close to tell if one is within that margin. Signs are counted likewise. A percentage is null where the mean size is within the margin. Agreement between methods doesn't show that they're right.", "quantities": [{"quantity": "free electrons for each dopant, with holes negative", "methods_and_checks": ["Plane-wave PAW calculations in VASP 6.6.1 (our patched build) of ordered supercells with the undoped lattice, on r²SCAN's structures (with rVV10 in a layered host), with no spin–orbit coupling. Our own script unfolds their bands onto the host's."], "members": [{"member": "1.67% of the Ga sites (6.3×10²⁰ cm⁻³)", "note": "It takes the site Ga 4i, beside 6 O.", "r²SCAN": 1.0, "TASK": 1.0, "LAK": 1.0}, {"member": "2.5% of the Ga sites (9.5×10²⁰ cm⁻³)", "note": "It takes the site Ga 4i, beside 6 O.", "HSE06": 1.0, "r²SCAN": 1.0, "TASK": 1.0, "LAK": 1.0}, {"member": "4.17% of the Ga sites (1.6×10²¹ cm⁻³)", "note": "It takes the site Ga 4i, beside 6 O.", "HSE06": 1.0, "r²SCAN": 1.0, "TASK": 1.0, "LAK": 1.0}, {"member": "8.33% of the Ga sites (3.2×10²¹ cm⁻³)", "note": "It takes the site Ga 4i, beside 6 O.", "HSE06": 1.0, "r²SCAN": 1.0, "TASK": 1.0, "LAK": 1.0}], "agreement": {"margin": 0.15, "all methods": {"on_each_member's_sign": {"agree": 4, "disagree": 0}, "on_each_pair's_order": {"agree": 0, "disagree": 0, "too_close_to_tell": 6}}, "TASK against r²SCAN": {"on_each_member's_sign": {"agree": 4, "disagree": 0}, "on_each_pair's_order": {"agree": 0, "disagree": 0, "too_close_to_tell": 6}, "mean_difference": 0.0, "mean_absolute_difference_as_percent_of_the_mean_size": 0.0, "mean_absolute_difference_in_changes_between_members_as_percent_of_their_mean_size": null}, "LAK against r²SCAN": {"on_each_member's_sign": {"agree": 4, "disagree": 0}, "on_each_pair's_order": {"agree": 0, "disagree": 0, "too_close_to_tell": 6}, "mean_difference": 0.0, "mean_absolute_difference_as_percent_of_the_mean_size": 0.0, "mean_absolute_difference_in_changes_between_members_as_percent_of_their_mean_size": null}, "HSE06 against r²SCAN": {"on_each_member's_sign": {"agree": 3, "disagree": 0}, "on_each_pair's_order": {"agree": 0, "disagree": 0, "too_close_to_tell": 3}, "mean_difference": 0.0, "mean_absolute_difference_as_percent_of_the_mean_size": 0.0, "mean_absolute_difference_in_changes_between_members_as_percent_of_their_mean_size": null}}}, {"quantity": "the change in the gap between the host's band edges, at the undoped lattice, in eV", "methods_and_checks": ["Plane-wave PAW calculations in VASP 6.6.1 (our patched build) of ordered supercells with the undoped lattice, on r²SCAN's structures (with rVV10 in a layered host), with no spin–orbit coupling. Our own script unfolds their bands onto the host's. None of these functionals has the carriers' dynamical screening, which narrows a real doped crystal's gap, and only the hybrid has part of their exchange. The gap's narrowing by carriers missed our check: for Si in β-Ga₂O₃ and Zn in GaAs, HSE06 gave only about 12% of that inferred from measurements, and the meta-GGAs about 5%. For 11 isovalent dopants in tetrahedral hosts and In₂O₃, HSE06's change of gap, with the lattice free, always had the measured sign, and a median error of 0.02 eV, or 18% (15 to 34% in the meta-GGAs). It missed our check on the differences between one host's dopants. The array's shape matters. For 147 dopants in two shapes of cell, scaled to one concentration, r²SCAN's change of gap differed by a median of 0.012 eV (28% of it), and for one in ten by over 0.04 eV, or more than its own size. The edges are the host's own, at a point 0.70 Å⁻¹ from Γ and at Γ, and each is the mean of any states that the dopant splits, at one k-point of the cell. Its own states, a split-off one or another valley may lie further into the gap."], "members": [{"member": "1.67% of the Ga sites (6.3×10²⁰ cm⁻³)", "note": "It takes the site Ga 4i, beside 6 O.", "r²SCAN": 0.043, "TASK": 0.028, "LAK": 0.047}, {"member": "2.5% of the Ga sites (9.5×10²⁰ cm⁻³)", "note": "It takes the site Ga 4i, beside 6 O.", "HSE06": -0.031, "r²SCAN": 0.068, "TASK": 0.044, "LAK": 0.071}, {"member": "4.17% of the Ga sites (1.6×10²¹ cm⁻³)", "note": "It takes the site Ga 4i, beside 6 O.", "HSE06": -0.043, "r²SCAN": 0.111, "TASK": 0.074, "LAK": 0.118}, {"member": "8.33% of the Ga sites (3.2×10²¹ cm⁻³)", "note": "It takes the site Ga 4i, beside 6 O.", "HSE06": -0.027, "r²SCAN": 0.233, "TASK": 0.164, "LAK": 0.245}], "agreement": {"margin": 0.01, "all methods": {"on_each_member's_sign": {"agree": 1, "disagree": 3}, "on_each_pair's_order": {"agree": 4, "disagree": 1, "too_close_to_tell": 1}}, "TASK against r²SCAN": {"on_each_member's_sign": {"agree": 4, "disagree": 0}, "on_each_pair's_order": {"agree": 6, "disagree": 0}, "mean_difference": -0.0363, "mean_absolute_difference_as_percent_of_the_mean_size": 31.9, "mean_absolute_difference_in_changes_between_members_as_percent_of_their_mean_size": 28.5}, "LAK against r²SCAN": {"on_each_member's_sign": {"agree": 4, "disagree": 0}, "on_each_pair's_order": {"agree": 6, "disagree": 0}, "mean_difference": 0.0065, "mean_absolute_difference_as_percent_of_the_mean_size": 5.7, "mean_absolute_difference_in_changes_between_members_as_percent_of_their_mean_size": 4.9}, "HSE06 against r²SCAN": {"on_each_member's_sign": {"agree": 0, "disagree": 3}, "on_each_pair's_order": {"agree": 1, "disagree": 1, "too_close_to_tell": 1}, "mean_difference": -0.171, "mean_absolute_difference_as_percent_of_the_mean_size": 124.5, "mean_absolute_difference_in_changes_between_members_as_percent_of_their_mean_size": 97.6}}}, {"quantity": "the change in the gap once the lattice is free, in eV", "methods_and_checks": ["Plane-wave PAW calculations in VASP 6.6.1 (our patched build) of ordered supercells with the undoped lattice, on r²SCAN's structures (with rVV10 in a layered host), with no spin–orbit coupling. Our own script unfolds their bands onto the host's. None of these functionals has the carriers' dynamical screening, which narrows a real doped crystal's gap, and only the hybrid has part of their exchange. The gap's narrowing by carriers missed our check: for Si in β-Ga₂O₃ and Zn in GaAs, HSE06 gave only about 12% of that inferred from measurements, and the meta-GGAs about 5%. For 11 isovalent dopants in tetrahedral hosts and In₂O₃, HSE06's change of gap, with the lattice free, always had the measured sign, and a median error of 0.02 eV, or 18% (15 to 34% in the meta-GGAs). It missed our check on the differences between one host's dopants. The array's shape matters. For 147 dopants in two shapes of cell, scaled to one concentration, r²SCAN's change of gap differed by a median of 0.012 eV (28% of it), and for one in ten by over 0.04 eV, or more than its own size. The edges are the host's own, at a point 0.70 Å⁻¹ from Γ and at Γ, and each is the mean of any states that the dopant splits, at one k-point of the cell. Its own states, a split-off one or another valley may lie further into the gap. To that is added the undoped host's change of gap, in r²SCAN, under the strain that would free the doped cell."], "members": [{"member": "1.67% of the Ga sites (6.3×10²⁰ cm⁻³)", "note": "It takes the site Ga 4i, beside 6 O.", "r²SCAN": -0.027, "TASK": -0.042, "LAK": -0.023}, {"member": "2.5% of the Ga sites (9.5×10²⁰ cm⁻³)", "note": "It takes the site Ga 4i, beside 6 O.", "HSE06": -0.135, "r²SCAN": -0.036, "TASK": -0.06, "LAK": -0.033}, {"member": "4.17% of the Ga sites (1.6×10²¹ cm⁻³)", "note": "It takes the site Ga 4i, beside 6 O.", "HSE06": -0.216, "r²SCAN": -0.062, "TASK": -0.099, "LAK": -0.055}, {"member": "8.33% of the Ga sites (3.2×10²¹ cm⁻³)", "note": "It takes the site Ga 4i, beside 6 O.", "HSE06": -0.368, "r²SCAN": -0.108, "TASK": -0.177, "LAK": -0.097}], "agreement": {"margin": 0.01, "all methods": {"on_each_member's_sign": {"agree": 4, "disagree": 0}, "on_each_pair's_order": {"agree": 5, "disagree": 0, "too_close_to_tell": 1}}, "TASK against r²SCAN": {"on_each_member's_sign": {"agree": 4, "disagree": 0}, "on_each_pair's_order": {"agree": 5, "disagree": 0, "too_close_to_tell": 1}, "mean_difference": -0.0362, "mean_absolute_difference_as_percent_of_the_mean_size": 62.2, "mean_absolute_difference_in_changes_between_members_as_percent_of_their_mean_size": 65.1}, "LAK against r²SCAN": {"on_each_member's_sign": {"agree": 4, "disagree": 0}, "on_each_pair's_order": {"agree": 5, "disagree": 0, "too_close_to_tell": 1}, "mean_difference": 0.00625, "mean_absolute_difference_as_percent_of_the_mean_size": 10.7, "mean_absolute_difference_in_changes_between_members_as_percent_of_their_mean_size": 10.0}, "HSE06 against r²SCAN": {"on_each_member's_sign": {"agree": 3, "disagree": 0}, "on_each_pair's_order": {"agree": 3, "disagree": 0}, "mean_difference": -0.171, "mean_absolute_difference_as_percent_of_the_mean_size": 249.0, "mean_absolute_difference_in_changes_between_members_as_percent_of_their_mean_size": 223.6}}}, {"quantity": "the Fermi level's depth into the conduction band, in eV", "methods_and_checks": ["Plane-wave PAW calculations in VASP 6.6.1 (our patched build) of ordered supercells with the undoped lattice, on r²SCAN's structures (with rVV10 in a layered host), with no spin–orbit coupling. Our own script unfolds their bands onto the host's. The rise of the absorption edge, or of the Fermi level over the valence edge, missed our check: for 10 donors in oxides and GaN, HSE06's was always above the measured one, by a median of 0.24 eV, or 82%, and the meta-GGAs' by 0.23 to 0.29 eV. It had the right order in 39 of the 41 pairs of one lab's samples that differ by over 0.05 eV. Between two shapes of cell, for 120 donors and acceptors in r²SCAN, the dopant's effect on the Fermi level differed by a median of 0.006 eV (2% of its depth), and for one in ten by over 0.04 eV (9%). Its effect on the mass differed by under 4% of the mass for nine in ten."], "members": [{"member": "1.67% of the Ga sites (6.3×10²⁰ cm⁻³)", "note": "It takes the site Ga 4i, beside 6 O.", "r²SCAN": 0.826, "TASK": 0.765, "LAK": 0.808}, {"member": "2.5% of the Ga sites (9.5×10²⁰ cm⁻³)", "note": "It takes the site Ga 4i, beside 6 O.", "HSE06": 1.048, "r²SCAN": 1.021, "TASK": 0.954, "LAK": 1.002}, {"member": "4.17% of the Ga sites (1.6×10²¹ cm⁻³)", "note": "It takes the site Ga 4i, beside 6 O.", "HSE06": 1.396, "r²SCAN": 1.323, "TASK": 1.25, "LAK": 1.305}, {"member": "8.33% of the Ga sites (3.2×10²¹ cm⁻³)", "note": "It takes the site Ga 4i, beside 6 O.", "HSE06": 1.893, "r²SCAN": 1.759, "TASK": 1.696, "LAK": 1.743}], "agreement": {"margin": 0.03, "all methods": {"on_each_member's_sign": {"agree": 4, "disagree": 0}, "on_each_pair's_order": {"agree": 6, "disagree": 0}}, "TASK against r²SCAN": {"on_each_member's_sign": {"agree": 4, "disagree": 0}, "on_each_pair's_order": {"agree": 6, "disagree": 0}, "mean_difference": -0.066, "mean_absolute_difference_as_percent_of_the_mean_size": 5.4, "mean_absolute_difference_in_changes_between_members_as_percent_of_their_mean_size": 1.3}, "LAK against r²SCAN": {"on_each_member's_sign": {"agree": 4, "disagree": 0}, "on_each_pair's_order": {"agree": 6, "disagree": 0}, "mean_difference": -0.0177, "mean_absolute_difference_as_percent_of_the_mean_size": 1.4, "mean_absolute_difference_in_changes_between_members_as_percent_of_their_mean_size": 0.3}, "HSE06 against r²SCAN": {"on_each_member's_sign": {"agree": 3, "disagree": 0}, "on_each_pair's_order": {"agree": 3, "disagree": 0}, "mean_difference": 0.078, "mean_absolute_difference_as_percent_of_the_mean_size": 5.7, "mean_absolute_difference_in_changes_between_members_as_percent_of_their_mean_size": 14.5}}}, {"quantity": "the electrons' optical mass, in free electron masses", "methods_and_checks": ["Plane-wave PAW calculations in VASP 6.6.1 (our patched build) of ordered supercells with the undoped lattice, on r²SCAN's structures (with rVV10 in a layered host), with no spin–orbit coupling. Our own script unfolds their bands onto the host's. The masses missed our check against measured plasma energies: for 10 pairs of host and dopant, HSE06's median error was 32%, and the meta-GGAs' 19 to 34%. In HSE06, Mo in In₂O₃ got no mass, and counts as a miss. P in Ge was within 1%, Sn in In₂O₃ about 10% too light, C in GaAs 45% too heavy, and Nb in SrTiO₃ 65% too light. Two labs' masses for Al in ZnO themselves differ by a factor of 1.8. Between two shapes of cell, for 120 donors and acceptors in r²SCAN, the dopant's effect on the Fermi level differed by a median of 0.006 eV (2% of its depth), and for one in ten by over 0.04 eV (9%). Its effect on the mass differed by under 4% of the mass for nine in ten."], "members": [{"member": "1.67% of the Ga sites (6.3×10²⁰ cm⁻³)", "note": "It takes the site Ga 4i, beside 6 O.", "r²SCAN": 0.394, "TASK": 0.409, "LAK": 0.397}, {"member": "2.5% of the Ga sites (9.5×10²⁰ cm⁻³)", "note": "It takes the site Ga 4i, beside 6 O.", "HSE06": 0.41, "r²SCAN": 0.432, "TASK": 0.445, "LAK": 0.434}, {"member": "4.17% of the Ga sites (1.6×10²¹ cm⁻³)", "note": "It takes the site Ga 4i, beside 6 O.", "HSE06": 0.455, "r²SCAN": 0.49, "TASK": 0.497, "LAK": 0.489}, {"member": "8.33% of the Ga sites (3.2×10²¹ cm⁻³)", "note": "It takes the site Ga 4i, beside 6 O.", "HSE06": 0.569, "r²SCAN": 0.628, "TASK": 0.631, "LAK": 0.624}], "agreement": {"margin": 0.05, "all methods": {"on_each_member's_sign": {"agree": 4, "disagree": 0}, "on_each_pair's_order": {"agree": 4, "disagree": 0, "too_close_to_tell": 2}}, "TASK against r²SCAN": {"on_each_member's_sign": {"agree": 4, "disagree": 0}, "on_each_pair's_order": {"agree": 5, "disagree": 0, "too_close_to_tell": 1}, "mean_difference": 0.0095, "mean_absolute_difference_as_percent_of_the_mean_size": 2.0, "mean_absolute_difference_in_changes_between_members_as_percent_of_their_mean_size": 5.5}, "LAK against r²SCAN": {"on_each_member's_sign": {"agree": 4, "disagree": 0}, "on_each_pair's_order": {"agree": 5, "disagree": 0, "too_close_to_tell": 1}, "mean_difference": 0.0, "mean_absolute_difference_as_percent_of_the_mean_size": 0.5, "mean_absolute_difference_in_changes_between_members_as_percent_of_their_mean_size": 3.2}, "HSE06 against r²SCAN": {"on_each_member's_sign": {"agree": 3, "disagree": 0}, "on_each_pair's_order": {"agree": 2, "disagree": 0, "too_close_to_tell": 1}, "mean_difference": -0.0387, "mean_absolute_difference_as_percent_of_the_mean_size": 7.5, "mean_absolute_difference_in_changes_between_members_as_percent_of_their_mean_size": 18.9}}}, {"quantity": "the electrons' optical mass over that of the undoped host's rigid bands with as many, less one, in %", "methods_and_checks": ["Plane-wave PAW calculations in VASP 6.6.1 (our patched build) of ordered supercells with the undoped lattice, on r²SCAN's structures (with rVV10 in a layered host), with no spin–orbit coupling. Our own script unfolds their bands onto the host's. Between two shapes of cell, for 120 donors and acceptors in r²SCAN, the dopant's effect on the Fermi level differed by a median of 0.006 eV (2% of its depth), and for one in ten by over 0.04 eV (9%). Its effect on the mass differed by under 4% of the mass for nine in ten."], "members": [{"member": "1.67% of the Ga sites (6.3×10²⁰ cm⁻³)", "note": "It takes the site Ga 4i, beside 6 O.", "r²SCAN": 1.0, "TASK": 1.0, "LAK": 1.0}, {"member": "2.5% of the Ga sites (9.5×10²⁰ cm⁻³)", "note": "It takes the site Ga 4i, beside 6 O.", "HSE06": -1.0, "r²SCAN": 2.0, "TASK": 1.0, "LAK": 2.0}, {"member": "4.17% of the Ga sites (1.6×10²¹ cm⁻³)", "note": "It takes the site Ga 4i, beside 6 O.", "HSE06": -2.0, "r²SCAN": 1.0, "TASK": 1.0, "LAK": 1.0}, {"member": "8.33% of the Ga sites (3.2×10²¹ cm⁻³)", "note": "It takes the site Ga 4i, beside 6 O.", "HSE06": 1.0, "r²SCAN": 6.0, "TASK": 6.0, "LAK": 7.0}], "agreement": {"margin": 8.0, "all methods": {"on_each_member's_sign": {"agree": 0, "disagree": 0, "too_close_to_tell": 4}, "on_each_pair's_order": {"agree": 0, "disagree": 0, "too_close_to_tell": 6}}, "TASK against r²SCAN": {"on_each_member's_sign": {"agree": 0, "disagree": 0, "too_close_to_tell": 4}, "on_each_pair's_order": {"agree": 0, "disagree": 0, "too_close_to_tell": 6}, "mean_difference": -0.25, "mean_absolute_difference_as_percent_of_the_mean_size": null, "mean_absolute_difference_in_changes_between_members_as_percent_of_their_mean_size": null}, "LAK against r²SCAN": {"on_each_member's_sign": {"agree": 0, "disagree": 0, "too_close_to_tell": 4}, "on_each_pair's_order": {"agree": 0, "disagree": 0, "too_close_to_tell": 6}, "mean_difference": 0.25, "mean_absolute_difference_as_percent_of_the_mean_size": null, "mean_absolute_difference_in_changes_between_members_as_percent_of_their_mean_size": null}, "HSE06 against r²SCAN": {"on_each_member's_sign": {"agree": 0, "disagree": 0, "too_close_to_tell": 3}, "on_each_pair's_order": {"agree": 0, "disagree": 0, "too_close_to_tell": 3}, "mean_difference": -3.67, "mean_absolute_difference_as_percent_of_the_mean_size": null, "mean_absolute_difference_in_changes_between_members_as_percent_of_their_mean_size": null}}}, {"quantity": "the rise of the vertical absorption edge with electrons, at the undoped lattice, in eV", "methods_and_checks": ["Plane-wave PAW calculations in VASP 6.6.1 (our patched build) of ordered supercells with the undoped lattice, on r²SCAN's structures (with rVV10 in a layered host), with no spin–orbit coupling. Our own script unfolds their bands onto the host's. None of these functionals has the carriers' dynamical screening, which narrows a real doped crystal's gap, and only the hybrid has part of their exchange. The rise of the absorption edge, or of the Fermi level over the valence edge, missed our check: for 10 donors in oxides and GaN, HSE06's was always above the measured one, by a median of 0.24 eV, or 82%, and the meta-GGAs' by 0.23 to 0.29 eV. It had the right order in 39 of the 41 pairs of one lab's samples that differ by over 0.05 eV."], "members": [{"member": "1.67% of the Ga sites (6.3×10²⁰ cm⁻³)", "note": "It takes the site Ga 4i, beside 6 O.", "r²SCAN": 0.871, "TASK": 0.795, "LAK": 0.856}, {"member": "2.5% of the Ga sites (9.5×10²⁰ cm⁻³)", "note": "It takes the site Ga 4i, beside 6 O.", "HSE06": 1.026, "r²SCAN": 1.091, "TASK": 1.001, "LAK": 1.076}, {"member": "4.17% of the Ga sites (1.6×10²¹ cm⁻³)", "note": "It takes the site Ga 4i, beside 6 O.", "HSE06": 1.367, "r²SCAN": 1.439, "TASK": 1.331, "LAK": 1.427}, {"member": "8.33% of the Ga sites (3.2×10²¹ cm⁻³)", "note": "It takes the site Ga 4i, beside 6 O.", "HSE06": 1.888, "r²SCAN": 2.004, "TASK": 1.864, "LAK": 1.997}], "agreement": {"margin": 0.03, "all methods": {"on_each_member's_sign": {"agree": 4, "disagree": 0}, "on_each_pair's_order": {"agree": 6, "disagree": 0}}, "TASK against r²SCAN": {"on_each_member's_sign": {"agree": 4, "disagree": 0}, "on_each_pair's_order": {"agree": 6, "disagree": 0}, "mean_difference": -0.104, "mean_absolute_difference_as_percent_of_the_mean_size": 7.7, "mean_absolute_difference_in_changes_between_members_as_percent_of_their_mean_size": 5.6}, "LAK against r²SCAN": {"on_each_member's_sign": {"agree": 4, "disagree": 0}, "on_each_pair's_order": {"agree": 6, "disagree": 0}, "mean_difference": -0.0122, "mean_absolute_difference_as_percent_of_the_mean_size": 0.9, "mean_absolute_difference_in_changes_between_members_as_percent_of_their_mean_size": 0.7}, "HSE06 against r²SCAN": {"on_each_member's_sign": {"agree": 3, "disagree": 0}, "on_each_pair's_order": {"agree": 3, "disagree": 0}, "mean_difference": -0.0843, "mean_absolute_difference_as_percent_of_the_mean_size": 5.6, "mean_absolute_difference_in_changes_between_members_as_percent_of_their_mean_size": 5.6}}}, {"quantity": "the lattice's mean linear strain over the dopants' density, in Å³", "methods_and_checks": ["r²SCAN in VASP 6.6.1 (our patched build): the stress of an ordered supercell, relaxed at the undoped lattice, over the host's stiffness. Against measured lattices, for 17 dopants in Si, Ge, diamond, GaAs, GaSb and two oxides, the median error in the strain over the dopants' density was 0.25 Å³, or 9%, with every sign right, which passed our check. In those oxides, Nb's in SrTiO₃ was 1% too large, and Sn's in In₂O₃ 37% too small. It has no layered host."], "members": [{"member": "1.67% of the Ga sites (6.3×10²⁰ cm⁻³)", "note": "It takes the site Ga 4i, beside 6 O.", "r²SCAN": 4.6}, {"member": "2.5% of the Ga sites (9.5×10²⁰ cm⁻³)", "note": "It takes the site Ga 4i, beside 6 O.", "r²SCAN": 4.57}, {"member": "4.17% of the Ga sites (1.6×10²¹ cm⁻³)", "note": "It takes the site Ga 4i, beside 6 O.", "r²SCAN": 4.56}, {"member": "8.33% of the Ga sites (3.2×10²¹ cm⁻³)", "note": "It takes the site Ga 4i, beside 6 O.", "r²SCAN": 4.5}]}]}